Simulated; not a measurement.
{"title": "On bare wurtzite ZnO(10-10), COCl₂ hands one Cl to one Zn atom, while the rest of it bonds to an O atom", "sort": "barrier of a ligand's transfer to an oxide", "process": "A model of a step in thermal atomic layer etching. Materials and reagents are varied systematically, so this pair needn't be a known or workable etch.", "equation": "O* + COCl₂ → O–COCl* + Cl*", "notation": "A star marks what is bound to the surface. Each gas is the one written molecule, though some would condense or form dimers, as those of Al and Ga do strongly.", "surface": "bare wurtzite ZnO(10-10). The reacting atom is one of the top Zn atoms, chosen for its low coordination. It starts with 3 O as neighbours. Only paths that hand the ligand to that atom were searched.", "series": [{"series": "On oxides, COCl₂ hands one Cl to a metal atom, while the rest of it bonds to an O atom", "what_changes": "the surface", "here": "bare wurtzite ZnO(10-10)"}, {"series": "On bare wurtzite ZnO(10-10), a reagent hands one Cl to one Zn atom, while the rest of it bonds to an O atom", "what_changes": "the reagent", "here": "COCl₂"}, {"series": "On bare wurtzite ZnO(10-10), a compound of C hands one Cl to one Zn atom, while the rest of it bonds to an O atom", "what_changes": "the ligands that stay", "here": "COCl₂"}], "method": {"slab": "The slab was cut from the bulk crystal, with 4 bilayers, of which the lowest 2 are held. Its back is bare and relaxed. For this record DFT relaxed all but the 64 held atoms of the slab's 128 (Zn₆₄O₆₄), in a periodic cell of 12.23 by 12.23 Å at 116° (1.34 nm²) that is 27.5 Å high.", "dft": "Plane-wave PAW DFT, with a cutoff of 540 eV (around which the plane waves fade out), the Γ point alone, Gaussian smearing of 0.02 eV and a dipole correction. Each gas is one molecule in a box, at the same cutoff. Structures were converged on r²SCAN+rVV10's own forces, to 0.03 eV/Å unless a doubt says otherwise, by our optimiser, in which a learned potential only chooses the next point. Each energy is then a single point with a search for lower electronic states, magnetic ones included. The values in HSE06-D3(BJ), rev-vdW-DF2, RPBE and ωB97M-V are such single points on r²SCAN+rVV10's structures, and not those methods' own minima or saddles. RPBE has no dispersion term, so can put a state that dispersion binds, as it does a large adsorbed molecule, far too high.", "search": "Paths were searched with the potential PET-MAD (PET-MAD-S 1.6, learned from r²SCAN without spin), with D3(BJ) added. From 16 choices of reacting atoms it relaxed 196 poses with the bonds half made, tried to climb from 16 of them to saddles, and drove the bonds from 20 other starts, and found 19 paths, repeats included. The choices were of these sorts: C goes to a bridging O of the same Zn atom; C goes to a bridging O that isn't bonded to that Zn atom. 4 of the lowest paths were then tried in DFT. The record gives one that runs downhill from the gas if there is one, and otherwise the lowest, preferring those without side reactions. Each saddle has a negative curvature in DFT, and was followed down on both sides. A lower path, or another reaction altogether, may exist. Any barrier between the gas and the path's start wasn't searched for in DFT.", "zero_point_terms": "They are harmonic, from the vibrations of 10 atoms at and around the reacting bonds, with all the others held.", "warnings": "The optimiser's points go through the program's interface for dynamics, which can warn of a trajectory's energy whenever the search jumps to an unrelated structure. A real change of electronic state at a given structure shows against its single point, and is then listed as a doubt."}, "known_errors": ["This sort of step hasn't been checked against measurements on surfaces.", "A search with twice the effort and another seed led DFT to a highest saddle or a product over 0.1 eV lower in 8 of 28 repeated cases (by up to 1.19 eV), and to another sort of outcome in 3. On bare oxides alone, it found a lower one in 4 of 7. A finer k-mesh changed 14 cases' energies by 0.003 eV on average (0.4% of their mean size), and by at most 0.01.", "Molecules and crystals passed our check of the changes between like cases, against measured or tabulated enthalpies, which include the vibrations that these energies lack. r²SCAN+rVV10's mean errors, with their shares of the enthalpies' mean size, were 0.17 eV (5%) for 19 sublimations of halides, 0.10 eV (9%) for 13 gaseous dimers and adducts, 0.31 eV (33%) for 9 gas reactions that each exchange two to four F for Cl (half of it from InF₃ alone) and 0.33 eV (35%) for 4 reactions that form gaseous acetylacetonates. In the first two groups its values mostly lie above the enthalpies. On r²SCAN+rVV10's structures the four shares were 4, 8, 50 and 52% in HSE06-D3(BJ); 11, 10, 39 and 46% in rev-vdW-DF2; 43, 42, 41 and 53% in RPBE; 4, 5, 35 and 24% in ωB97M-V.", "Energies are electronic ones, extrapolated to no smearing, with no zero-point, thermal or entropy terms and no spin–orbit coupling. They hold for this slab and coverage, and the slab's size wasn't varied for this case.", "Products in which the halogen has also taken the site of one of the surface's O weren't sought, so the series leave out the few that turned up. "], "reacting_bonds": {"site_and_mechanism": "C goes to a bridging O of the same Zn atom", "bonds_to_form": ["Cl132–Zn115", "C129–O123"], "bonds_to_break": ["C129–Cl132"], "bonds_free_to_break_or_stay": ["O123–Zn115"]}, "outcome": "One saddle was found on the path.", "values": [{"quantity": "barrier", "definition": "The energy of the saddle less that of the path's start.", "eV": {"r²SCAN+rVV10": 0.06, "HSE06-D3(BJ)": 0.09, "rev-vdW-DF2": 0.05, "RPBE": 0.18, "ωB97M-V": 0.11}, "agreement": "The slab's 4 methods with dispersion span 0.06 eV.", "zero_point_term_to_add_eV": {"r²SCAN+rVV10": -0.02}}, {"quantity": "saddle's energy from the gas", "definition": "The energy of the saddle less that of the reactants apart. It's negative where the saddle lies below the gas's level.", "eV": {"r²SCAN+rVV10": -0.78, "HSE06-D3(BJ)": -0.7, "rev-vdW-DF2": -0.58, "RPBE": 0.29, "ωB97M-V": -0.72}, "agreement": "The slab's 4 methods with dispersion agree on the sign, and span 0.20 eV, or 26% of r²SCAN+rVV10's value. RPBE, without dispersion, has the opposite sign to r²SCAN+rVV10.", "zero_point_term_to_add_eV": {"r²SCAN+rVV10": 0.01}}, {"quantity": "reverse barrier", "definition": "The energy of the saddle less that of the path's end.", "eV": {"r²SCAN+rVV10": 2.33, "HSE06-D3(BJ)": 2.45, "rev-vdW-DF2": 2.14, "RPBE": 2.26, "ωB97M-V": 2.53}, "agreement": "The slab's 4 methods with dispersion span 0.39 eV, or 17% of r²SCAN+rVV10's value.", "zero_point_term_to_add_eV": {"r²SCAN+rVV10": -0.04}}, {"quantity": "largest rise", "definition": "Each method's own largest rise from one state to a later one, between the reactants and the products, among the states that it calculated. In r²SCAN+rVV10 it's from the path's start to the saddle.", "eV": {"r²SCAN+rVV10": 0.06, "HSE06-D3(BJ)": 0.09, "rev-vdW-DF2": 0.05, "RPBE": 0.29, "ωB97M-V": 0.11}, "agreement": "The slab's 4 methods with dispersion span 0.06 eV.", "zero_point_term_to_add_eV": {"r²SCAN+rVV10": -0.02}}, {"quantity": "adsorption energy", "definition": "The energy of the path's start less that of the reactants apart. It's negative where the gas binds, before it reacts. Only places near the reacting sites were searched.", "eV": {"r²SCAN+rVV10": -0.83, "HSE06-D3(BJ)": -0.78, "rev-vdW-DF2": -0.64, "RPBE": 0.11, "ωB97M-V": -0.83}, "agreement": "The slab's 4 methods with dispersion agree on the sign, and span 0.19 eV, or 23% of r²SCAN+rVV10's value. RPBE, without dispersion, has the opposite sign to r²SCAN+rVV10.", "zero_point_term_to_add_eV": {"r²SCAN+rVV10": 0.03}}, {"quantity": "reaction energy", "definition": "The energy of the path's end less that of the reactants apart. It's negative where the step releases energy. The product is the minimum in which this path ends, and may not be the lowest.", "eV": {"r²SCAN+rVV10": -3.1, "HSE06-D3(BJ)": -3.14, "rev-vdW-DF2": -2.72, "RPBE": -1.97, "ωB97M-V": -3.25}, "agreement": "The slab's 4 methods with dispersion agree on the sign, and span 0.53 eV, or 17% of r²SCAN+rVV10's value. RPBE, without dispersion, has the same sign as r²SCAN+rVV10.", "zero_point_term_to_add_eV": {"r²SCAN+rVV10": 0.05}}], "rate_constants": {"about": "log₁₀ of rates in s⁻¹ over one saddle at one site, by harmonic transition-state theory. Each takes its method's energies, and r²SCAN+rVV10's quantum vibrations of the atoms that the zero-point terms cover, with those under 50 cm⁻¹ raised to that. The spread is that of the methods with dispersion. It isn't the whole error, since tunnelling, other paths, anharmonic motion and the other atoms' entropy are left out. None is given where a barrier is too low for the theory, or from a molecule that the method binds by under 3kT. They haven't been checked against measurements, and aren't rates of growth or etching.", "tables": [{"of": "From the path's start over the saddle. The molecule can desorb instead, so this doesn't rank gases by how readily they react.", "rates": [{"celsius": 150, "log10_per_second": {"r²SCAN+rVV10": 11.5, "HSE06-D3(BJ)": 11.1, "rev-vdW-DF2": 11.5, "RPBE": null, "ωB97M-V": 10.9}, "spread_in_decades": 0.6}, {"celsius": 250, "log10_per_second": {"r²SCAN+rVV10": 11.6, "HSE06-D3(BJ)": 11.3, "rev-vdW-DF2": 11.6, "RPBE": null, "ωB97M-V": 11.1}, "spread_in_decades": 0.5}, {"celsius": 350, "log10_per_second": {"r²SCAN+rVV10": 11.7, "HSE06-D3(BJ)": 11.4, "rev-vdW-DF2": 11.7, "RPBE": null, "ωB97M-V": 11.2}, "spread_in_decades": 0.5}]}, {"of": "Backwards from the path's end over the saddle.", "rates": [{"celsius": 150, "log10_per_second": {"r²SCAN+rVV10": -14.8, "HSE06-D3(BJ)": -16.3, "rev-vdW-DF2": -12.6, "RPBE": -14.1, "ωB97M-V": -17.3}, "spread_in_decades": 4.7}, {"celsius": 250, "log10_per_second": {"r²SCAN+rVV10": -9.6, "HSE06-D3(BJ)": -10.8, "rev-vdW-DF2": -7.8, "RPBE": -9.0, "ωB97M-V": -11.6}, "spread_in_decades": 3.8}, {"celsius": 350, "log10_per_second": {"r²SCAN+rVV10": -6.1, "HSE06-D3(BJ)": -7.0, "rev-vdW-DF2": -4.5, "RPBE": -5.5, "ωB97M-V": -7.7}, "spread_in_decades": 3.2}]}]}, "notes": ["A separate search over sites and conformers found no product of this equation alone that lies more than 0.05 eV below this path's.", "In the potential, 3 of the 19 paths that were found reached the product with no saddle."], "states": {"about": "All of these are r²SCAN+rVV10's, unless a key names another method. An atom's number is its place in the cell, and a bonded neighbour is any atom within about 1.3 times the sum of the covalent radii, which at a saddle can be a mere contact. Energies count from the surface before the step, with any arriving gas far away. An imaginary wavenumber is from DFT's curvature along a direction that the optimiser's model gave, so its size is a lower limit. Stiff vibrations are the harmonic ones above 1300 cm⁻¹, of the atoms around the reacting bonds alone. A slab's gap and edges are those of the whole thin slab at its k-points, surface states and underside included, so they aren't the material's own. Where a molecule has no bound empty level, its LUMO is a state of its box. The dipole is the whole cell's, and is positive where its positive end is on top.", "in_order": [{"state": "the surface before the step", "is": "a minimum", "lengths_Å": {"O123–Zn115": 1.84}, "bonded_neighbours_Å": {"Zn115": "O123 1.84, O107 1.91, O110 1.91", "O123": "Zn115 1.84, Zn99 1.91, Zn102 1.91"}, "bader_charges_e": {"Zn115": 1.25, "O123": -1.24}, "gap_eV": {"r²SCAN+rVV10": 1.26, "HSE06-D3(BJ)": 2.55}, "band_edges_from_the_vacuum_eV": {"r²SCAN+rVV10": {"highest_filled": -5.9, "lowest_empty": -4.64}, "HSE06-D3(BJ)": {"highest_filled": -6.71, "lowest_empty": -4.16}}, "dipole_e_Å": -0.02}, {"state": "the arriving gas", "is": "a molecule of COCl₂", "lengths_Å": {"C129–Cl132": 1.74}, "stiff_vibrations_per_cm": [1856], "bonded_neighbours_Å": {"C129": "O130 1.18, Cl131 1.74, Cl132 1.74", "Cl132": "C129 1.74"}, "bader_charges_e": {"C129": 1.42, "Cl132": -0.14}, "homo_lumo_gap_eV": {"r²SCAN+rVV10": 5.43, "HSE06-D3(BJ)": 6.68}}, {"state": "the path's start", "is": "a minimum", "energy_eV": -0.83, "lengths_Å": {"Cl132–Zn115": 4.14, "C129–O123": 2.65, "C129–Cl132": 1.72, "O123–Zn115": 1.85}, "stiff_vibrations_per_cm": [1723], "bonded_neighbours_Å": {"Zn115": "O123 1.85, O110 1.91, O107 1.91", "O123": "Zn115 1.85, Zn102 1.93, Zn99 1.93", "C129": "O130 1.20, Cl131 1.72, Cl132 1.72", "Cl132": "C129 1.72"}, "bader_charges_e": {"Zn115": 1.25, "O123": -1.25, "C129": 1.39, "Cl132": -0.1, "sum over the atoms from the gas": -0.01}, "gap_eV": {"r²SCAN+rVV10": 1.27, "HSE06-D3(BJ)": 2.57}, "dipole_e_Å": 0.29, "other_bonds_since_the_reactants": "Zn114–O130 formed"}, {"state": "the saddle", "is": "a saddle", "energy_eV": -0.78, "lengths_Å": {"Cl132–Zn115": 3.62, "C129–O123": 2.13, "C129–Cl132": 1.75, "O123–Zn115": 1.87}, "angles_deg": {"C129–Cl132–Zn115": 76, "O123–Zn115–Cl132": 53, "Cl132–C129–O123": 96, "Zn115–O123–C129": 128}, "imaginary_wavenumber_per_cm": 137, "stiff_vibrations_per_cm": [1640], "bonded_neighbours_Å": {"Zn115": "O123 1.87, O110 1.90, O107 1.90", "O123": "Zn115 1.87, Zn99 1.96, Zn102 1.96", "C129": "O130 1.21, Cl131 1.75, Cl132 1.75", "Cl132": "C129 1.75"}, "bader_charges_e": {"Zn115": 1.26, "O123": -1.18, "C129": 1.39, "Cl132": -0.15, "sum over the atoms from the gas": -0.13}, "gap_eV": {"r²SCAN+rVV10": 1.28, "HSE06-D3(BJ)": 2.58}, "dipole_e_Å": 0.07, "other_bonds_since_the_reactants": "Zn114–O130 formed"}, {"state": "the path's end", "is": "a minimum", "energy_eV": -3.1, "lengths_Å": {"Cl132–Zn115": 2.28, "C129–O123": 1.29, "C129–Cl132": 3.68, "O123–Zn115": 2.3}, "stiff_vibrations_per_cm": [1651], "bonded_neighbours_Å": {"Zn115": "O107 1.93, O110 1.94, O123 2.30, Cl132 2.28", "O123": "C129 1.29, Zn102 2.22, Zn99 2.23, Zn115 2.30", "C129": "O130 1.22, O123 1.29, Cl131 1.75", "Cl132": "Zn115 2.28, Zn118 2.41"}, "bader_charges_e": {"Zn115": 1.29, "O123": -1.27, "C129": 1.91, "Cl132": -0.6, "sum over the atoms from the gas": -0.09}, "gap_eV": {"r²SCAN+rVV10": 1.3, "HSE06-D3(BJ)": 2.6}, "dipole_e_Å": -0.18, "other_bonds_since_the_reactants": "Zn114–O130 and Zn118–Cl132 formed"}]}, "structures": {"about": "Positions in Å of the reacting groups and the atoms that hold them, with the vacuum along +z. The minima and saddles are r²SCAN+rVV10's. The slab is periodic in its plane, so two bonded atoms may be printed a cell apart.", "the path's start": "Zn99 -1.02 8.23 14.47; Zn102 -2.71 5.48 14.48; O107 -3.78 9.93 14.35; O110 -5.47 7.20 14.35; Zn114 0.43 5.40 15.17; Zn115 -3.93 8.13 14.96; Zn118 -5.63 5.39 14.96; O123 -2.39 7.18 15.33; C129 -1.21 6.41 17.58; O130 -0.65 5.51 17.02; Cl131 -0.54 7.99 17.75; Cl132 -2.70 6.20 18.40", "the saddle": "Zn99 -1.00 8.26 14.46; Zn102 -2.71 5.46 14.46; O107 -3.77 9.91 14.36; O110 -5.46 7.20 14.37; Zn114 0.38 5.42 15.24; Zn115 -3.93 8.13 15.01; Zn118 -5.65 5.39 14.97; O123 -2.36 7.17 15.36; C129 -1.58 6.54 17.24; O130 -0.90 5.60 16.89; Cl131 -0.86 8.07 17.68; Cl132 -3.13 6.29 18.02", "the path's end": "Zn99 -0.90 8.39 14.28; Zn102 -2.81 5.35 14.34; O107 -3.77 9.83 14.49; O110 -5.45 7.19 14.21; Zn114 0.35 5.46 15.25; Zn115 -4.40 8.27 15.44; Zn118 -5.69 5.57 15.33; O123 -2.37 7.20 15.47; C129 -1.71 7.04 16.57; O130 -0.80 6.25 16.78; Cl131 -2.14 8.14 17.86; Cl132 -5.34 7.11 17.16"}, "run_times": ["search for a molecule's low forms with the learned potential OrbMol-v2 (4 atoms): 11 s on 8 vCPUs (AMD EPYC).", "search for the step's paths with the learned potential PET-MAD and D3(BJ) (132 atoms): 1,500 s on 16 vCPUs (AMD EPYC).", "r²SCAN+rVV10 relaxation, with the learned potential PET-MAD choosing the steps, 9 runs (128 to 132 atoms): 46 to 131 s each on 16 vCPUs (AMD EPYC, Intel Xeon).", "r²SCAN+rVV10 single point, with a search for lower electronic states, 12 runs (128 to 132 atoms): 73 to 393 s each on 16 vCPUs (AMD EPYC, Intel Xeon, Intel Xeon 6975P-C, Intel Xeon Platinum 8488C).", "r²SCAN+rVV10 relaxation of a molecule in the DFT code, with the learned potential PET-MAD choosing the steps (4 atoms): 28 s on 8 vCPUs (Intel Xeon).", "r²SCAN+rVV10 single point of a molecule in the DFT code, with a search for lower electronic states (4 atoms): 31 s on 8 vCPUs (Intel Xeon).", "r²SCAN+rVV10 search for saddles and their ends in the DFT code, with the learned potential PET-MAD choosing the steps (132 atoms): 780 s on 16 vCPUs (AMD EPYC).", "search for the lowest product with the learned potential PET-MAD and D3(BJ) (132 atoms): 472 s on 16 vCPUs (AMD EPYC).", "rev-vdW-DF2 single point of a molecule in the DFT code, with a search for lower electronic states (4 atoms): 19 s on 8 vCPUs (AMD EPYC).", "RPBE single point of a molecule in the DFT code, with a search for lower electronic states (4 atoms): 8 s on 8 vCPUs (AMD EPYC).", "HSE06-D3(BJ) single point of a molecule in the DFT code, with a search for lower electronic states (4 atoms): 23 s on 8 vCPUs (AMD EPYC).", "ωB97M-V single point of a molecule in the DFT code, with a search for lower electronic states (4 atoms): 36 s on 8 vCPUs (AMD EPYC).", "rev-vdW-DF2 single point, with a search for lower electronic states (128 atoms): 66 s on 16 vCPUs (AMD EPYC).", "RPBE single point, with a search for lower electronic states (128 atoms): 46 s on 16 vCPUs (AMD EPYC).", "HSE06-D3(BJ) single point, with a search for lower electronic states (128 atoms): 14 s on one H100.", "ωB97M-V single point, with a search for lower electronic states (128 atoms): 30 s on one H100.", "rev-vdW-DF2 single points on 3 structures in the DFT code, with a search for lower electronic states (132 atoms): 949 s on 16 vCPUs (Intel Xeon).", "RPBE single points on 3 structures in the DFT code, with a search for lower electronic states (132 atoms): 118 s on 16 vCPUs (AMD EPYC).", "HSE06-D3(BJ) single points on 3 structures in the DFT code, with a search for lower electronic states (132 atoms): 1,393 s on 16 vCPUs (Intel Xeon).", "ωB97M-V single points on 3 structures in the DFT code, with a search for lower electronic states (132 atoms): 4,790 s on 16 vCPUs (Intel Xeon).", "r²SCAN+rVV10 force constants by finite differences in the DFT code, 4 runs (128 to 132 atoms): 401 to 1,201 s each on 16 vCPUs (AMD EPYC, Intel Xeon).", "r²SCAN+rVV10 force constants by finite differences in the DFT code (4 atoms): 76 s on 8 vCPUs (AMD EPYC)."]}